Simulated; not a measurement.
{"formula": "Sc3HfIn", "space_group": "P2_1/m", "property": "Bader charges", "method": {"name": "r²SCAN, with Bader's analysis of the density", "program": "our DFT code", "known_error": "In our tests on over 100 crystals, our DFT code's and VASP's mean charges of an element differed by 0.01 e in the median, and by about 0.3 e at most, in perchlorates, where our DFT code's match a calculation with all the electrons."}, "notes": ["Sites are numbered by element in the order of the structure's list, and are given only where an element's atoms differ by 0.05 e or more.", "A Bader charge is not an oxidation state: in a salt it's usually smaller, and in an alloy it also counts how the atoms share the space.", "Our own script averages the atoms' charges, and gives any maximum of the density on a bond between two like atoms of a non-metal or metalloid to those atoms.", "Electrons between the atoms, as in an electride, count as an atom's unless the density has a maximum there.", "The values leave out spin–orbit coupling.", "The remaining notes are on the crystal's structure and ground state.", "r²SCAN can give a metal moments that are too large, or that the real one lacks, and can choose the wrong order."], "caution": "The crystal's structure or ground state is in some doubt; see the notes after the results.", "values": {"mean_charges_e": {"Sc": 1.06, "Hf": -1.06, "In": -2.13}, "charges_of_unlike_sites_e": {"Sc1": 1.17, "Sc2": 1.04, "Sc3": 0.98}, "mean_basin_volumes_Å3": {"Sc": 15.3, "Hf": 32.1, "In": 36.9}}, "structure": {"cell": {"a": 5.653, "b": 5.097, "c": 8.379, "beta": 107.94}, "sites": [["Sc", "2e", 0.1433, 0.25, 0.098], ["Sc", "2e", 0.3323, 0.25, 0.4997], ["Sc", "2e", 0.7502, 0.25, 0.2835], ["Hf", "2e", 0.5071, 0.25, 0.8932], ["In", "2e", 0.9151, 0.25, 0.6949]], "relaxed_in": "r²SCAN", "starting_structure": "a calculated one from the Alexandria database"}, "ground_state": {"method": "r²SCAN", "program": "our DFT code", "energy_above_hull_meV_per_atom": 76, "magnetic_order": "antiferromagnetic", "kind_of_order_is_decided_in_this_method": false}, "notes_on_the_results": {"notes": ["The remaining notes are on the crystal's structure and ground state.", "The magnetic order is undecided, since the lowest states are too close to rank with confidence."]}, "run_times": {"this_property": ["Our DFT code, r²SCAN single point with Bader charges (20 atoms, 210 k-points, spin-polarised): 3.5 min on 16 vCPUs (Intel Xeon)."]}}